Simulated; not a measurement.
{"formula": "SrCoTeO5", "space_group": "C2/c", "property": "relaxed structure and formation energy", "method": {"name": "r²SCAN+U (U = 2.3 eV on Co)", "program": "dft", "known_error": "On oxides and halides with a U in our tests, it missed measured formation enthalpies by 0.03 eV per atom and volumes by 1% on average. Its competing phases and elements may have used any of our builds. Put on one zero, their energies agreed within 0.13 meV per atom in nine of ten, but about one magnetic run in fifty ended in another state."}, "notes": ["A learned potential took the relaxation's first steps, and DFT finished it. No distortion of lower symmetry was looked for, except any that an order of spins or orbitals brings, so the crystal may be unstable against one.", "The values with spin–orbit coupling rest on a further run, with no atom moved and the spins started along c. All the others leave it out.", "The hull is built from a list of measured and predicted phases of these elements, in the same method. Most of those were relaxed by a learned potential and then loosely by DFT, which in a few left the potential's cell as it was.", "The energies of the metals with a U, and of O₂, F₂ and Cl₂, each have a shift that is fitted to measured formation enthalpies.", "A label such as O1 counts that element's sites, in the structure's order.", "The formation energy is relative to fcc Sr (ferromagnetic in r²SCAN, unlike the real metal; the moments lower that metal by about 8 meV per Sr atom), Co's fitted energy, trigonal Te and O₂'s fitted energy.", "Our list of phases has no other structure of this formula, so none was compared.", "Its gap is called direct or indirect in the zone of the magnetic cell, which is twice as large as the crystal's primitive cell and folds its bands.", "In our tests on oxides, the gap in r²SCAN with a U missed measured ones by 0.5 eV on average, and was about as often too wide as too narrow.", "r²SCAN+U can choose the wrong magnetic order, or give one to a crystal that really has none."], "caution": "Some of these results are doubtful; see the notes after them.", "structure": {"cell": {"a": 6.758, "b": 9.449, "c": 7.413, "beta": 112.81}, "sites": [["Sr", "4e", 0, 0.3336, 0.25], ["Co", "4e", 0, 0.6893, 0.25], ["Te", "4a", 0, 0, 0], ["O", "4e", 0, 0.0661, 0.25], ["O", "8f", 0.0944, 0.1889, 0.5863], ["O", "8f", 0.2056, 0.4471, 0.9244]], "relaxed_in": "r²SCAN+U (U = 2.3 eV on Co)", "before_relaxation": {"source": "a calculated one from the Alexandria database", "space_group": "C2/c", "cell": {"a": 6.996, "b": 9.543, "c": 7.56, "beta": 115.06}, "sites": [["Sr", "4e", 0, 0.3309, 0.25], ["Co", "4e", 0, 0.6919, 0.25], ["Te", "4a", 0, 0, 0], ["O", "4e", 0, 0.0656, 0.25], ["O", "8f", 0.0927, 0.1913, 0.5872], ["O", "8f", 0.2061, 0.4493, 0.9114]]}}, "values": {"formation_energy_eV_per_atom": -1.878, "energy_above_hull_meV_per_atom": 2, "band_gap_eV": 1.92, "gap_is_direct": false, "least_direct_gap_eV": 1.96, "density_g_per_cm3": 5.39, "volume_Å3_per_atom": 13.64, "magnetic_order": "antiferromagnetic", "kind_of_order_is_decided_in_this_method": true, "net_moment_μB_per_formula_unit": 0.0, "formation_energy_with_spin_orbit_eV_per_atom": -1.869, "band_gap_with_spin_orbit_eV": 1.92, "dimensions_of_bonding": 3, "is_polar": false, "nearest_neighbours_Å": {"Te–O": 1.91, "Co–O": 1.95, "Sr–O": 2.53}, "neighbours": {"Sr": "9 O (7 at 2.53 to 2.69 and 2 at 3.39 Å) and 1 Co at 3.36 Å [2 more O at 3.83 Å]", "Co": "4 O (2 at 1.95 and 2 at 1.97 Å) [CoO₄ tetrahedron, angles 98 to 119°]", "Te": "6 O (2 at 1.91, 2 at 1.92 and 2 at 1.96 Å) [TeO₆ octahedron, angles 84 to 96°]", "O1": "2 Te at 1.96 Å (143° apart) and 1 Sr at 2.53 Å", "O2": "1 Te at 1.92 Å, 1 Co at 1.95 Å (Te–O–Co 128°) and 2 Sr at 2.54 and 2.69 Å", "O3": "1 Te at 1.91 Å, 1 Co at 1.97 Å (Te–O–Co 139°) and 2 Sr at 2.55 and 3.39 Å"}, "shortest_distances_of_other_pairs_Å": {"Sr–Te": 3.53}, "lowest_mixture_of_other_formulas": [{"formula": "SrTeO4", "space_group": "Pbcn", "share_of_atoms": 0.375, "formation_energy_eV_per_atom": -2.061, "structure_is_from": "the Materials Project"}, {"formula": "Co3TeO6", "space_group": "C2/c", "share_of_atoms": 0.312, "formation_energy_eV_per_atom": -1.3, "structure_is_from": "the Materials Project"}, {"formula": "Sr2CoTeO6", "space_group": "P2_1/c", "share_of_atoms": 0.312, "formation_energy_eV_per_atom": -2.244, "structure_is_from": "the Materials Project"}], "energy_above_that_mixture_meV_per_atom": 2}, "notes_on_the_results": {"notes": ["In a separate calculation of its elastic constants at 0 K, a strain lowered the structure's energy, so it came out mechanically unstable. These values are for it undistorted.", "Through its 9 O, Sr shares edges with 4 Sr, 3 Co and 4 Te, and corners with 2 Co and 2 Te. Through its 4 O, Co shares edges with 3 Sr, and corners with 2 Sr and 4 Te. Through its 6 O, Te shares edges with 4 Sr, and corners with 2 Sr, 4 Co and 2 Te (Te–O–Te 143°).", "The relaxed crystal is itself among the listed phases, one from Alexandria.", "Occupations of the d shells' natural orbitals, out of 1 for each spin, with U = 2.3 eV on Co: Co, majority 1.00 × 2, 0.99 × 3 and minority 1.00, 0.98, 0.11, 0.10, 0.09.", "The electrons with a U may settle in several states, and this is the lowest that a search found in this cell."]}, "run_times": {"relaxation_and_ground_state": ["The learned potential PET-OMat, first guess at the structure, which DFT may not use (16 atoms): 11 s on 4 vCPUs (AMD EPYC).", "r²SCAN+U single point, 10 runs (spin-polarised): from 16 s (16 atoms, 48 k-points, light settings) to 31 s (16 atoms, 45 k-points, light settings) on 4 vCPUs (AMD EPYC), summing to 3.5 min.", "r²SCAN+U single point, 10 runs (spin-polarised): from 10 s (32 atoms, 24 k-points, light settings) to 29 s (32 atoms, 90 k-points) on 16 vCPUs (AMD EPYC), summing to 2.5 min.", "r²SCAN+U search for the lowest filling of the orbitals, 2 runs (spin-polarised, light settings): 23 s (32 atoms, 8 k-points) and 63 s (16 atoms, 18 k-points) on 4 vCPUs (AMD EPYC).", "r²SCAN+U relaxation (16 atoms, 45 k-points, spin-polarised, 6 steps): 14 s on 16 vCPUs (AMD EPYC).", "r²SCAN+U single point (16 atoms, 45 k-points, light settings): 13 s on 4 vCPUs (AMD EPYC).", "r²SCAN+U single point with band energies, 3 runs (32 atoms, spin-polarised): from 16 s (20 k-points, bands at 13 k-points) to 54 s (90 k-points, bands at 71 k-points) on 16 vCPUs (AMD EPYC), summing to 97 s.", "r²SCAN+U+SOC single point with band energies (32 atoms, 20 k-points, bands at 13 k-points): 4.7 min on 16 vCPUs (AMD EPYC).", "Together these used 2.7 vCPU-hours."]}}